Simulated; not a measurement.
{"film": "porous organosilicate glass (SiCOH) with two methyl groups to three Si", "guest": "In", "method": "Plane-wave PAW DFT in our DFT code, at Γ, in fixed periodic cells with one added atom of the guest. Many starts were proposed by a learned potential, and r²SCAN found every structure here, with a cutoff of 330 eV, coarse grids and a held total spin. Energies are single points at those structures, with a free spin and the program's search for lower electronic states, in r²SCAN, r²SCAN+rVV10 and PBEsol at 570 eV, and in HSE06 and DD-PBE0 at 510 eV. (The cutoffs are smooth, and the program's warnings quote their upper ends, 10% higher.) Another method may prefer another site, spin or path than r²SCAN's. DD-PBE0 is PBE0 with 1/ε∞ of exact exchange, here 0.54. A full shell with a wide gap was tested for a magnetic state only in r²SCAN. There is no spin–orbit coupling, and no thermal or zero-point term. A cell's highest filled and lowest empty Kohn–Sham levels are given where they lie at the guest, shifted for its images, which can put them outside the gap.", "cells": "The film is modelled by 5 periodic cells, with no surface, which were chosen from 12 for a low energy and a wide gap. Each was built from chosen groups, with no dangling bond, by Wooten, Winer and Weaire's bond switching on our own rough springs, at a chosen 1.12 g/cm³ and around a pore about 1 nm wide, so its chemistry is assumed, and a deposited film has more defects. The learned potential PET-MAD-S 1.6 then relaxed each, with or without a brief anneal, and kept whichever of 50 or more local disturbances lowered it, and r²SCAN+rVV10 relaxed it to zero stress. This record uses 3 of them.", "check_against_measurements": "We found no measured energy of solution or charge level to check these against. Ten ions' bonds in silica, two silicate glasses and As₂Se₃ were a mean of 3.7% from those in X-ray absorption, and mostly too long, which missed our mark of 3%. The measured ions have compensating charges nearby, which these lack, and six are in a glass of another composition.", "known_errors": "Cells scatter by a median 0.14 eV, and in 10 trials another seed's first search moved the stablest energy by a mean of 0.15 eV (each about 6% of a typical one), and at worst by 0.65 eV. In cells four times as large, 9 energies at charge +1 moved by a mean of 0.02 eV (about 1%), 16 at +2 by 0.10 eV (2%), and 10 at higher charges by 0.25 eV (5%), and at worst by 0.53 eV. About a tenth of charged sites have a potential that is centred away from the guest, and can be further off. VASP's r²SCAN, at the same structures, differed from 21 energies of solution by a mean of 0.04 eV (1.5%). A search twice as hard found a site over 0.1 eV lower for 16 of 81 charges, and ended that much higher for 3. Real films have rarer and deeper sites, and other defects, than a few small cells do, and their density may differ.", "film_alone": {"atoms_in_a_cell": {"Si": 27, "C": 18, "O": 45, "H": 54}, "density_g_per_cm3": 1.29, "r²SCAN_permittivity_at_Γ_as_a_median_of_three_cells": {"static": 2.59, "optical": 1.85}, "gap_at_Γ_eV": {"r²SCAN": 6.39, "r²SCAN+rVV10": 6.26, "PBEsol": 5.65, "HSE06": 7.02, "DD-PBE0": 10.24}}, "definitions": "An energy of solution is that of moving one atom from its own crystal (tetragonal In, relaxed in each semilocal method on a dense mesh), or from the vacuum, to the lowest site found in a cell. Any electrons go to or from the middle of that method's gap. A real contact sets another Fermi level, and each eV higher adds the charge × 1 eV, so a negative energy needn't mean that the metal dissolves. A charge is the whole cell's, and needn't be the guest's oxidation state. Its images are corrected by Kumagai and Oba's scheme. Charges from 0 to +2 were tried. A learned potential relaxed over 100 starts in a cell, in its voids and its bonds, and at each charge r²SCAN relaxed the lowest few and some others. The guest replaces no atom, so a slow reaction with the film could end lower. A charge has values only if r²SCAN leaves no loose electron, hole or spin in the film in at least half of the cells, though the film's own bonds may take up or give a pair of electrons. A level under 0 or over the gap lies in a band. Two of the film's atoms count as bonded up to 0.33 Å over their covalent radii's sum, unless both are Si, Ge, B or P and they share two or more N, O or C neighbours. A bond is listed as broken or made only if their distance also changes by over 0.5 Å, and a metal's contacts with metals, Si or Ge aren't listed.", "stablest_charge_at_mid-gap": {"r²SCAN": "+1", "r²SCAN+rVV10": "+1", "PBEsol": "+1", "HSE06": "+1", "DD-PBE0": "+1"}, "its_mean_energy_of_solution_eV": {"from_its_crystal": {"r²SCAN": 0.97, "r²SCAN+rVV10": 0.9, "PBEsol": 1.06}, "from_the_free_atom": {"r²SCAN": -1.42, "r²SCAN+rVV10": -1.75, "PBEsol": -1.66, "HSE06": -1.6, "DD-PBE0": -2.01}}, "references'_moments_μB": {"the_free_atom": 1.0}, "mean_charge_levels_over_the_valence_edge_eV": {"r²SCAN": {"+2/+1": -0.57, "+1/0": 4.22}, "r²SCAN+rVV10": {"+2/+1": -0.52, "+1/0": 4.23}, "PBEsol": {"+2/+1": -0.8, "+1/0": 4.06}, "HSE06": {"+2/+1": -0.04, "+1/0": 4.91}, "DD-PBE0": {"+2/+1": 2.16, "+1/0": 6.97}}, "methods_agree_on": {"the_stablest_charge": true, "the_sign_from_its_crystal": true, "the_sign_from_the_free_atom": true}, "by_charge": {"0": {"mean_from_its_crystal_eV": {"r²SCAN": 2.0, "r²SCAN+rVV10": 2.0, "PBEsol": 2.3}, "mean_from_the_free_atom_eV": {"r²SCAN": -0.39, "r²SCAN+rVV10": -0.64, "PBEsol": -0.43, "HSE06": -0.2, "DD-PBE0": -0.16}, "r²SCAN_lowest_sites": {"cell 1": {"from_its_crystal_eV": 2.01, "film's_bonds_changed": "none", "neighbours_Å": "none (the nearest is O at 2.81)", "guest's_Bader_charge_e": 0.12, "cell's_moment_μB": 1.0, "guest's_Hirshfeld_moment_μB": 0.7, "highest_filled_level": {"over_the_film's_valence_edge_eV": 4.83, "share_on_the_guest": 0.58}, "lowest_empty_level": {"over_the_film's_valence_edge_eV": 5.89, "share_on_the_guest": 0.52}, "atoms_within_3.6_Å_of_the_guest_xyz": "O 1.73 0.46 -2.17; O -2.95 0.62 -0.62; H -1.12 -1.75 2.38; H -1.09 -0.08 2.98; H 3.22 0.49 0.62; O -0.59 0.83 -3.26; H -2.72 -2.12 0.80"}, "cell 2": {"from_its_crystal_eV": 1.96, "film's_bonds_changed": "none", "neighbours_Å": "none (the nearest is O at 3.06)", "guest's_Bader_charge_e": 0.13, "cell's_moment_μB": 1.0, "guest's_Hirshfeld_moment_μB": 0.7, "highest_filled_level": {"over_the_film's_valence_edge_eV": 4.87, "share_on_the_guest": 0.58}, "lowest_empty_level": {"over_the_film's_valence_edge_eV": 5.81, "share_on_the_guest": 0.63}, "atoms_within_3.6_Å_of_the_guest_xyz": "O -2.84 0.88 -0.72; O -1.13 2.81 -0.70; H 2.07 0.03 -2.79; H -1.53 -0.95 -3.01"}, "cell 3": {"from_its_crystal_eV": 2.04, "film's_bonds_changed": "none", "neighbours_Å": "none (the nearest is O at 2.86)", "guest's_Bader_charge_e": 0.1, "cell's_moment_μB": 1.0, "guest's_Hirshfeld_moment_μB": 0.74, "highest_filled_level": {"over_the_film's_valence_edge_eV": 5.02, "share_on_the_guest": 0.63}, "lowest_empty_level": {"over_the_film's_valence_edge_eV": 5.93, "share_on_the_guest": 0.63}, "atoms_within_3.6_Å_of_the_guest_xyz": "O -0.46 2.15 1.83; O -2.64 0.92 1.22; O 2.07 2.29 1.46; H 2.57 -1.69 1.69"}}}, "+1": {"mean_from_its_crystal_eV": {"r²SCAN": 0.97, "r²SCAN+rVV10": 0.9, "PBEsol": 1.06}, "mean_from_the_free_atom_eV": {"r²SCAN": -1.42, "r²SCAN+rVV10": -1.75, "PBEsol": -1.66, "HSE06": -1.6, "DD-PBE0": -2.01}, "r²SCAN_lowest_sites": {"cell 1": {"from_its_crystal_eV": 0.85, "charge_correction_in_that_eV": 0.52, "film's_bonds_changed": "none", "neighbours_Å": "O 2.65", "guest's_Bader_charge_e": 0.9, "cell's_moment_μB": 0, "lowest_empty_level": {"over_the_film's_valence_edge_eV": 4.01, "share_on_the_guest": 0.62}, "atoms_within_3.6_Å_of_the_guest_xyz": "O 1.13 2.37 0.38; O 1.31 -0.93 -2.34; O 2.52 0.99 -1.20; O 0.80 -1.47 2.50; H -2.21 -0.14 2.36; O 0.60 1.02 3.21; O -0.91 2.72 1.93; Si 2.83 -0.38 -2.02; Si 2.49 2.48 -0.56; H -0.99 -2.93 -1.79"}, "cell 2": {"from_its_crystal_eV": 1.02, "charge_correction_in_that_eV": 0.5, "film's_bonds_changed": "none", "neighbours_Å": "none (the nearest is O at 2.69)", "guest's_Bader_charge_e": 0.88, "cell's_moment_μB": 0, "highest_filled_level": {"over_the_film's_valence_edge_eV": -0.87, "share_on_the_guest": 0.56}, "lowest_empty_level": {"over_the_film's_valence_edge_eV": 4.11, "share_on_the_guest": 0.6}, "atoms_within_3.6_Å_of_the_guest_xyz": "O -1.02 2.03 1.45; O 2.44 0.81 0.94; O 1.22 2.41 -0.61; O 2.30 -1.70 0.42; O -2.76 1.10 -0.20; H 0.60 -2.09 -2.25; Si -2.11 2.48 0.31; H 1.87 -0.89 -2.55; Si 2.89 -0.65 1.52; Si 2.61 2.30 0.28; O -1.27 3.12 -0.92; C 1.68 -1.95 -2.36; O 0.37 1.01 3.37"}, "cell 3": {"from_its_crystal_eV": 1.05, "charge_correction_in_that_eV": 0.5, "film's_bonds_changed": "none", "neighbours_Å": "O 2.62, O 2.65", "guest's_Bader_charge_e": 0.87, "cell's_moment_μB": 0, "highest_filled_level": {"over_the_film's_valence_edge_eV": -0.95, "share_on_the_guest": 0.56}, "lowest_empty_level": {"over_the_film's_valence_edge_eV": 4.17, "share_on_the_guest": 0.55}, "atoms_within_3.6_Å_of_the_guest_xyz": "O -0.92 -1.88 -1.58; O 1.55 -1.89 -1.03; O -1.15 -1.62 1.83; O 0.11 0.34 2.94; H 2.57 -0.75 1.68; Si 0.48 -2.58 -2.09; H -3.17 0.26 -1.32; Si -1.00 -0.80 3.25"}}}, "+2": {"mean_from_its_crystal_eV": {"r²SCAN": 4.74, "r²SCAN+rVV10": 4.54, "PBEsol": 4.69}, "mean_from_the_free_atom_eV": {"r²SCAN": 2.35, "r²SCAN+rVV10": 1.9, "PBEsol": 1.96, "HSE06": 1.95, "DD-PBE0": 0.95}, "r²SCAN_lowest_sites": {"cell 1": {"from_its_crystal_eV": 4.57, "charge_correction_in_that_eV": 2.12, "film's_bonds_changed": "none", "neighbours_Å": "O 2.31, O 2.32, O 2.35, O 2.58, O 2.59", "guest's_Bader_charge_e": 1.47, "cell's_moment_μB": 1.0, "guest's_Hirshfeld_moment_μB": 0.6, "highest_filled_level": {"over_the_film's_valence_edge_eV": -1.51, "share_on_the_guest": 0.49}, "lowest_empty_level": {"over_the_film's_valence_edge_eV": -0.25, "share_on_the_guest": 0.53}, "atoms_within_3.6_Å_of_the_guest_xyz": "O -2.27 0.08 -0.41; O -0.20 -2.11 0.96; O -0.21 0.66 2.25; O -0.93 -1.22 -2.08; O 2.13 0.29 1.45; H 0.02 1.90 -2.03; O 1.20 -2.26 -1.16; Si 1.17 -2.88 0.35; Si -2.51 -1.02 -1.67; Si 1.36 0.90 2.80; Si -1.74 0.39 2.87; Si 0.17 -2.40 -2.45; O -2.02 -1.18 2.57; O 2.39 -2.30 1.21; O -2.69 1.27 1.90; Si 3.23 -0.91 1.26; Si -1.38 -2.59 2.08; Si -3.44 0.93 0.50"}, "cell 2": {"from_its_crystal_eV": 4.74, "charge_correction_in_that_eV": 2.0, "film's_bonds_changed": "none", "neighbours_Å": "O 2.27, O 2.29, O 2.39, O 2.42, O 2.54", "guest's_Bader_charge_e": 1.46, "cell's_moment_μB": 1.0, "guest's_Hirshfeld_moment_μB": 0.64, "highest_filled_level": {"over_the_film's_valence_edge_eV": -1.81, "share_on_the_guest": 0.54}, "lowest_empty_level": {"over_the_film's_valence_edge_eV": -0.42, "share_on_the_guest": 0.58}, "atoms_within_3.6_Å_of_the_guest_xyz": "O -1.69 1.32 0.77; O 0.78 1.99 -0.82; O 2.23 0.59 0.62; O -0.12 0.35 2.39; O 1.80 -1.79 -0.09; Si 2.65 -0.96 1.05; Si 2.34 2.05 -0.16; Si -1.42 1.39 2.42; Si -2.65 1.96 -0.44; H -0.10 -2.21 -2.49; O 1.91 -1.23 2.46; H 1.22 -1.14 -3.04; O -3.20 0.69 -1.22; O -1.64 2.75 -1.42; Si -0.11 3.21 -1.57"}, "cell 3": {"from_its_crystal_eV": 4.91, "charge_correction_in_that_eV": 1.94, "film's_bonds_changed": "none", "neighbours_Å": "O 2.25, O 2.28, O 2.33, O 2.52, O 2.61", "guest's_Bader_charge_e": 1.46, "cell's_moment_μB": 1.0, "guest's_Hirshfeld_moment_μB": 0.61, "highest_filled_level": {"over_the_film's_valence_edge_eV": -1.58, "share_on_the_guest": 0.52}, "lowest_empty_level": {"over_the_film's_valence_edge_eV": -0.29, "share_on_the_guest": 0.55}, "atoms_within_3.6_Å_of_the_guest_xyz": "O -1.65 -0.76 1.33; O -1.04 -0.79 -1.86; O 1.59 -1.69 0.24; O -0.53 1.39 2.03; O 1.48 -0.62 -2.05; Si 2.63 -1.14 -0.98; Si -1.68 0.36 2.57; H 2.90 1.13 -0.06; Si 0.21 -1.21 -2.93; Si -2.74 -0.70 -2.06; Si -2.94 -1.76 0.81; O -3.34 -1.10 -0.61; C 3.56 0.31 -0.37"}}}}, "run_times": ["the guest's starting places, by geometry alone, 3 runs: 16 to 54 s each on 4 vCPUs (Intel Xeon).", "relaxations with a learned potential, and not DFT, 18 runs (145 atoms): 5 to 39 s each on one shared H100.", "relaxations at each charge, in r²SCAN at the searches' cutoff, in our DFT code, 3 runs (145 atoms): 2,676 to 4,547 s each on 8 vCPUs (AMD EPYC, Intel Xeon).", "single points in r²SCAN, then r²SCAN+rVV10, then PBEsol, with the search for lower states, in our DFT code, 12 runs (144 to 145 atoms): 53 to 872 s each on 8 vCPUs (AMD EPYC, AMD EPYC 9755, Intel Xeon).", "single points in HSE06, then DD-PBE0, with the search for lower states, in our DFT code, 3 runs (144 atoms): 16 to 21 s each on one H200.", "single points in HSE06, then DD-PBE0, with the search for lower states, in our DFT code, 8 runs (145 atoms): 17 to 47 s each on one H100.", "relaxations of the film with the guest taken out, in r²SCAN at the searches' cutoff, in our DFT code, 3 runs (144 atoms): 184 to 354 s each on 4 vCPUs (AMD EPYC, Intel Xeon).", "single points in r²SCAN, with the search for lower states, in our DFT code, 2 runs (144 atoms): 102 to 530 s each on 8 vCPUs (AMD EPYC, Intel Xeon).", "single points in HSE06, then DD-PBE0, with the search for lower states, in our DFT code (145 atoms): 1,140 s on 16 vCPUs (Intel Xeon).", "the free atom in r²SCAN, in our DFT code (1 atoms): 252 s on 8 vCPUs (AMD EPYC).", "the free atom in r²SCAN+rVV10, in our DFT code (1 atoms): 210 s on 8 vCPUs (AMD EPYC).", "the free atom in PBEsol, in our DFT code (1 atoms): 164 s on 8 vCPUs (AMD EPYC).", "the free atom in HSE06, in our DFT code (1 atoms): 143 s on 8 vCPUs (AMD EPYC).", "the free atom in DD-PBE0, in our DFT code (1 atoms): 198 s on 8 vCPUs (AMD EPYC).", "the guest's own crystal, relaxed in r²SCAN, in our DFT code (1 atoms): 46 s on 8 vCPUs (AMD EPYC).", "the guest's own crystal, relaxed in r²SCAN+rVV10, in our DFT code (1 atoms): 32 s on 8 vCPUs (AMD EPYC).", "the guest's own crystal, relaxed in PBEsol, in our DFT code (1 atoms): 26 s on 8 vCPUs (AMD EPYC)."]}